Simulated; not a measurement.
{"formula": "Sm2CuAs3O", "space_group": "Pnma", "property": "Bader charges", "method": {"name": "r²SCAN, with Bader's analysis of the density", "program": "our DFT code", "known_error": "In our tests on ten compounds of lanthanides with 4f in the core, our DFT code's charge on the lanthanide was 0.03 to 0.08 e higher than VASP's, and no other element's differed by more."}, "notes": ["Sites are numbered by element in the order of the structure's list, and are given only where an element's atoms differ by 0.05 e or more.", "A Bader charge is not an oxidation state: in a salt it's usually smaller, and in an alloy it also counts how the atoms share the space.", "Our own script averages the atoms' charges, and gives any maximum of the density on a bond between two like atoms of a non-metal or metalloid to those atoms.", "Electrons between the atoms, as in an electride, count as an atom's unless the density has a maximum there.", "The remaining notes are on the crystal's structure and ground state.", "Sm is calculated as trivalent, with its 4f electrons held in the core, so their moment and levels are left out. Its PAW file is pslibrary's, regenerated with an added f projector that was set by agreement with VASP."], "values": {"mean_charges_e": {"Sm": 1.84, "Cu": 0.1, "As": -0.79, "O": -1.4}, "charges_of_unlike_sites_e": {"Sm1": 2.05, "Sm2": 1.62, "As1": -0.63, "As2": -1.12, "As3": -0.63}, "mean_basin_volumes_Å3": {"Sm": 17.5, "Cu": 13.1, "As": 24.8, "O": 14.5}}, "structure": {"cell": {"a": 34.643, "b": 3.966, "c": 3.986}, "sites": [["Sm", "4c", 0.0333, 0.25, 0.2494], ["Sm", "4c", 0.3245, 0.25, 0.186], ["Cu", "4c", 0.25, 0.25, 0.685], ["As", "4c", 0.1054, 0.25, 0.751], ["As", "4c", 0.2062, 0.25, 0.1854], ["As", "4c", 0.3932, 0.25, 0.6626], ["O", "4c", 0.5, 0.25, 0.7511]], "relaxed_in": "r²SCAN", "starting_structure": "a calculated one from the Materials Project"}, "ground_state": {"method": "r²SCAN", "program": "our DFT code", "energy_above_hull_meV_per_atom": 0, "magnetic_order_without_4f_moments": "none"}, "run_times": {"this_property": ["Our DFT code, r²SCAN single point with Bader charges (28 atoms, 162 k-points): 71 s on 16 vCPUs (AMD EPYC)."]}}